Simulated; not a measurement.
{"material": "amorphous As₁₉Si₁₈Sb₅Se₅₈", "family": "infrared chalcogenide glasses", "design": {"base": "Se", "second": "Sb", "second_percent": 5, "third": "As", "third_percent": 19, "fourth": "Si", "fourth_percent": 18}, "nominal_atomic_percent": {"As": 19.0, "Sb": 5.0, "Se": 58.0, "Si": 18.0}, "method": "One cell of this glass, which learned potentials quenched from the melt and DFT then relaxed. One cell's values scatter about the glass's. The melts were cooled under a load, which was chosen to bring six trial glasses near their measured densities. So fast a quench leaves more disorder than a real glass has, and the composition may really crystallise or unmix. VASP then calculated the cells in r²SCAN+rVV10 at one k-point, without spin. A cell counts as relaxed if no force is over 0.15 eV/Å. A learned potential proposes how the ions follow a strain or a field, and directions in which it slides are pinned. That can leave one cell's modulus a fifth too high. The moduli are Voigt's averages, an upper bound. Neighbours are counted within 0.4 Å of the sum of their covalent radii but not across four-membered rings, and their means are over the atoms. The mean bond length averages each kind of bond's median. The formation energy is from the elements' crystals and molecules, whose runs had their own cutoff and k-meshes, with no correction. The electrons' responses are plain r²SCAN's. The spectrum is of independent electrons on a finer mesh, with the empty bands raised by HSE06's shift. Tauc's line is fitted where α is 100,000 to 400,000 per cm. The index is at 1550 nm, from that spectrum alone. The index leaves out the defects' absorption, below the Tauc gap or under 0.25 eV in r²SCAN. A nearly gapless cell's index can be a fifth from the others'.", "check_against_measurements": {"summary": "Against measurements on chalcogenide films and glasses, this method's mean error, and its root-mean-square error in a change, were: density 3% low and 4% (32 cases, and 1 with no value); Young's modulus 14% low and 20% (32 cases); index 7% high and 11% (18 cases); dielectric constant κ 4% high and 24% (8 cases, and 2 with no value); Tauc gap 22% low and 29% (27 cases). Over amorphous materials of all sorts, they were 1% high and 2% for 50 bond lengths, and 1% high and 13% for 53 coordination numbers. Between like materials the Tauc gap did no better than predicting no change. There were too few cases to judge dielectric constant κ. No formation energy or thermal conductivity was compared.", "properties": {"density": {"bar": "met", "least_change_taken_as_resolved": "10%"}, "Young's modulus": {"bar": "missed, with an error in a change of 20%, against a bar of 13% and 44% for predicting no change", "least_change_taken_as_resolved": "22%"}, "refractive index": {"bar": "missed, with an error in a change of 11%, against a bar of 3.5% and 22% for predicting no change", "least_change_taken_as_resolved": "13%"}, "mean bond length": {"bar": "missed, with an error in a change of 2.7% among films, against a bar of 2% and 22% for predicting no change", "least_change_taken_as_resolved": "4%"}, "mean coordination number": {"bar": "missed, with an error in a change of 13% (15% among films), against a bar of 10% and 69% for predicting no change", "least_change_taken_as_resolved": "17%"}}, "failed": {"Tauc gap, between like materials": "an error in a change of 29%, against a bar of 9% and 24% for predicting no change"}}, "atoms_in_the_cell": {"As": 19, "Sb": 5, "Se": 58, "Si": 18}, "density_g_per_cm3": 3.801, "youngs_modulus_gpa": 13.098, "mean_coordination": 2.6, "mean_bond_length_angstrom": 2.379, "formation_energy_ev_per_atom": -0.232, "static_dielectric_constant": 8.047, "refractive_index": 2.439, "tauc_gap_ev": 1.901, "bulk_modulus_gpa": 10.281, "shear_modulus_gpa": 5.086, "electronic_dielectric_constant": 5.747, "hse06_gap_between_levels_at_gamma_ev": 1.477, "failures": [], "structure_from_the_learned_potential": {"cubic_cell_side_angstrom": 14.545, "positions_angstrom": {"As": [[9.559, 2.859, 3.381], [1.77, 4.814, 9.686], [13.387, 14.123, 13.789], [9.556, 13.191, 8.277], [7.87, 12.009, 3.526], [5.276, 2.465, 8.55], [7.552, 9.57, 3.713], [9.189, 0.588, 5.849], [14.12, 6.783, 7.849], [9.563, 12.44, 1.81], [11.411, 2.87, 6.62], [9.064, 3.071, 5.808], [3.713, 2.36, 11.936], [5.27, 12.292, 12.877], [8.586, 0.56, 3.464], [0.657, 9.328, 12.75], [13.469, 7.853, 10.053], [1.299, 8.362, 10.545], [9.84, 8.665, 4.246]], "Sb": [[1.785, 12.376, 13.758], [1.565, 0.196, 9.587], [3.028, 1.107, 6.198], [14.214, 11.751, 6.903], [11.627, 13.013, 12.074]], "Se": [[7.545, 3.834, 2.532], [4.961, 10.883, 7.391], [10.572, 2.461, 8.865], [11.832, 6.68, 7.077], [11.813, 7.355, 13.727], [4.125, 0.299, 8.898], [1.821, 11.848, 5.374], [1.429, 2.695, 10.955], [9.712, 10.373, 0.563], [3.119, 6.982, 0.673], [5.762, 11.057, 10.884], [11.305, 12.418, 3.563], [11.073, 5.377, 10.651], [11.583, 0.667, 5.645], [6.26, 0.827, 4.178], [11.994, 0.743, 0.902], [12.364, 9.853, 9.094], [4.936, 7.637, 9.698], [3.36, 13.604, 12.134], [12.814, 13.849, 9.847], [3.688, 3.476, 2.881], [14.206, 4.481, 8.581], [1.786, 2.497, 3.988], [6.165, 9.029, 0.171], [2.593, 8.375, 6.806], [3.651, 3.472, 7.069], [5.405, 1.138, 0.463], [1.435, 11.312, 8.833], [7.707, 4.954, 8.883], [9.873, 9.769, 6.397], [8.696, 8.194, 9.578], [3.633, 4.024, 13.699], [10.066, 0.578, 11.713], [6.361, 7.551, 6.524], [2.857, 10.026, 13.497], [11.017, 3.981, 14.266], [7.094, 13.848, 12.463], [1.116, 6.141, 11.608], [5.029, 3.778, 10.568], [8.977, 6.991, 1.31], [6.229, 12.375, 1.757], [7.295, 13.977, 8.672], [1.359, 6.422, 3.941], [3.252, 13.594, 2.893], [12.103, 6.076, 2.819], [5.622, 6.512, 3.214], [9.046, 6.396, 4.911], [8.259, 6.008, 12.619], [13.239, 12.067, 0.531], [0.048, 5.168, 0.57], [9.321, 11.601, 10.107], [14.537, 8.771, 1.788], [1.512, 1.442, 0.54], [14.372, 14.151, 3.649], [13.67, 9.508, 5.694], [3.604, 9.534, 3.04], [0.659, 0.877, 7.252], [0.067, 11.571, 11.927]], "Si": [[5.342, 14.391, 2.35], [12.696, 13.532, 2.162], [7.847, 6.018, 3.006], [4.691, 8.608, 7.634], [10.747, 0.313, 9.561], [2.73, 10.654, 7.062], [7.347, 12.65, 10.545], [4.822, 8.069, 1.727], [12.356, 5.606, 0.571], [10.51, 5.695, 12.835], [2.042, 8.026, 2.412], [8.943, 6.101, 10.441], [3.57, 2.466, 0.808], [6.92, 7.093, 8.668], [14.267, 6.55, 2.376], [8.074, 9.083, 1.472], [1.606, 0.582, 2.629], [11.906, 8.962, 7.041]]}}, "structure_relaxed_by_dft": {"cubic_cell_side_angstrom": 14.597, "positions_angstrom": {"As": [[9.679, 3.003, 3.211], [1.734, 4.892, 9.937], [13.522, 14.042, 13.571], [9.594, 13.356, 7.989], [8.026, 12.149, 3.598], [5.013, 2.802, 8.46], [7.563, 9.721, 3.782], [9.569, 0.675, 5.68], [14.029, 6.717, 8.083], [9.559, 12.503, 1.703], [11.93, 2.871, 6.284], [9.524, 3.177, 5.691], [3.879, 2.442, 11.99], [5.443, 12.454, 12.85], [8.742, 0.659, 3.356], [0.632, 9.517, 12.732], [13.44, 7.871, 10.248], [1.273, 8.379, 10.594], [9.819, 8.74, 4.343]], "Sb": [[1.818, 12.523, 13.834], [1.649, 0.419, 9.719], [2.696, 1.581, 6.008], [14.08, 11.585, 6.552], [11.617, 13.099, 11.872]], "Se": [[7.462, 3.854, 2.794], [4.637, 10.88, 7.428], [11.179, 2.504, 8.606], [11.722, 6.531, 7.343], [11.839, 7.21, 13.867], [4.164, 0.612, 9.051], [1.651, 11.34, 5.114], [1.451, 2.767, 11.184], [9.673, 10.387, 0.534], [3.19, 6.921, 0.708], [5.821, 11.317, 10.757], [11.376, 12.425, 3.338], [11.069, 5.248, 10.803], [11.95, 0.701, 5.237], [6.522, 0.928, 4.3], [12.28, 0.676, 0.744], [12.258, 9.771, 9.214], [4.975, 7.707, 9.835], [3.473, 13.743, 12.255], [12.852, 13.708, 9.632], [4.056, 3.538, 2.875], [14.165, 4.469, 8.952], [0.942, 2.39, 4.271], [6.161, 9.102, 0.219], [2.655, 8.047, 6.885], [3.193, 3.851, 7.265], [5.431, 0.907, 0.56], [1.046, 11.061, 8.579], [7.746, 5.048, 8.94], [9.752, 9.682, 6.568], [8.749, 8.223, 9.897], [3.892, 3.965, 13.809], [10.195, 0.688, 11.412], [6.512, 7.774, 6.706], [2.81, 10.089, 13.615], [10.974, 3.872, 14.449], [7.2, 14.054, 12.323], [1.129, 6.289, 11.861], [4.98, 4.004, 10.599], [8.966, 7.037, 1.395], [6.139, 12.406, 2.129], [7.358, 14.148, 8.45], [1.369, 6.405, 3.969], [3.309, 13.93, 3.393], [12.133, 6.032, 2.93], [5.751, 6.896, 3.475], [9.056, 6.466, 4.982], [8.25, 5.873, 12.762], [13.196, 11.969, 0.197], [14.573, 4.964, 0.707], [9.38, 11.786, 9.9], [14.572, 8.654, 1.717], [1.682, 1.45, 0.678], [0.049, 13.598, 3.285], [13.43, 9.209, 5.698], [3.553, 9.538, 3.024], [0.61, 0.898, 7.447], [0.256, 11.756, 11.819]], "Si": [[5.381, 14.533, 2.597], [12.846, 13.425, 1.92], [7.837, 6.059, 3.091], [4.677, 8.61, 7.747], [10.934, 0.354, 9.281], [2.479, 10.345, 6.965], [7.431, 12.876, 10.374], [4.827, 8.089, 1.749], [12.358, 5.478, 0.689], [10.503, 5.57, 12.991], [2.035, 7.976, 2.401], [8.961, 6.058, 10.596], [3.782, 2.5, 1.023], [6.993, 7.212, 8.846], [14.306, 6.466, 2.432], [8.052, 9.143, 1.531], [1.541, 0.722, 2.808], [11.766, 8.822, 7.197]]}}, "run_times": ["melt and quench on a learned NEP in LAMMPS, and an anneal on PET-MAD-S 1.6, 6 runs (100 atoms): 795 to 1,270 s each on 4 vCPUs (AMD EPYC, Intel Xeon).", "r²SCAN+rVV10 relaxation in VASP, 6 runs (100 atoms): 306 to 1,248 s each on 16 vCPUs (AMD EPYC, Intel Xeon).", "r²SCAN response to a field in VASP, 4 runs (100 atoms): 903 to 1,948 s each on 16 vCPUs (AMD EPYC, Intel Xeon).", "r²SCAN+rVV10 force constants in VASP, 4 runs (100 atoms): 436 to 678 s each on 16 vCPUs (AMD EPYC, Intel Xeon).", "r²SCAN+rVV10 elastic constants in VASP, 6 runs (100 atoms): 679 to 5,101 s each on 16 vCPUs (AMD EPYC, Intel Xeon).", "HSE06 levels in VASP, 4 runs (100 atoms): 177 to 421 s each on 16 vCPUs (AMD EPYC, Intel Xeon).", "r²SCAN optical spectrum in VASP, 4 runs (100 atoms): 433 to 628 s each on 16 vCPUs (AMD EPYC, Intel Xeon)."]}